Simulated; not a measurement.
{"property": "capture of carriers at a defect's level", "host": "α-quartz SiO₂", "formula": "SiO2", "space_group": "P3_221", "defect": "C on a site of Si next to an interstitial Na", "symbol": "C_Si–Na_i", "level": "(-1/-2)", "method": "Every value is calculated by DFT, and not measured, in our plane-wave PAW DFT code. Each is under its method's name: the screened hybrid HSE06; DD-r²SCAN, which is r²SCAN with a share of 1/ε∞ = 0.417 of unscreened exact exchange; the middle-range hybrid HISS; or plain r²SCAN, whose gap is too narrow. The cell has 144 sites, on r²SCAN's lattice, with one mean-value k-point and smooth cutoffs centred on 510 eV (HSE06 and HISS) and 540 eV (DD-r²SCAN and r²SCAN). Each charge's start came from a search of many sites, shapes and spins in r²SCAN and HSE06, on an earlier build. HSE06 relaxed those starts. To find two states that a downhill path joins, one charge's structure is then given the other charge and relaxed. Each method relaxed both states at those spins, and followed each along the line through the minima, with closed shells kept unpolarised. Lower electronic states were searched for at both minima's structures, and not at the other points. The points take a looser SCF tolerance than the default, which moved a test's energy by under 0.2 meV. Where the carrier leaves its orbital on the defect, the difference of the two curves is extended as a straight line. Levels have Kumagai and Oba's correction (Phys. Rev. B 89, 195205), and count from that method's own band edges. The ions beyond the cell are added, as a second vibration that a point charge displaces, to the relaxation energies, Huang–Rhys factors, light, barriers and cross-sections. Cross-sections follow Alkauskas, Yan and Van de Walle (Phys. Rev. B 90, 075202), on each method's anharmonic curves. All take HSE06's electron–phonon coupling with the bands within 26 meV of the edge, uncorrected for the cell's charge, and a point charge's Sommerfeld factor at HSE06's harmonic mean mass. That analysis is by our own code. There is no spin–orbit coupling, dispersion term, vibrational entropy or narrowing of the gap by vibrations.", "lab_check": {"result": "This kind missed most of the marks that were set before it was compared with measurements. Only its levels passed. The figures are HSE06's, mostly for Si, Ge and GaN, and no gate oxide or silicon nitride was checked.", "levels": "Passed in HSE06 and DD-r²SCAN, and missed in the other two. 55 of 57 were found, and missed by 0.13 eV on average (10% of the gap), and by up to 0.67. DD-r²SCAN's missed by 0.13, HISS's by 0.18 and r²SCAN's by 0.28. Differences within a host missed by 0.14 eV, which is 90% of their mean size, though those over 0.2 eV had the right sign in 93% of pairs. The only three in oxides (Ga₂O₃ and ZnO) were all about 0.4 eV too shallow (34 to 71% of their depth). HSE06's gaps of GaN and AlN are 8% too narrow, and the other hybrids' 5 to 16% too wide. Oxides' gaps may be further off.", "relaxation_energies": "Missed. 20 were too large by 0.17 eV on average (53% of the measured mean), as an offset and not a factor, and the other hybrids' were larger still. In GaN about 0.07 eV of that comes from how the measured ones are defined. Changes within a host were good to 28%, and those over 0.1 eV had the right sign in 96% of pairs. Ten phonon energies were 37% too low, largely as they leave out the ions beyond the cell.", "light": "Missed. All 16 energies were too low, by 0.45 eV on average (17%; DD-r²SCAN's missed by 12% and HISS's by 11%) and by up to 1.3 in ZnO, though changes over 0.2 eV within a host all had the right sign. Ten widths in GaN were within 11% on average, but their order was unreliable.", "cross_sections": "Missed badly. 30 of 44 got a value. The 16 that release under three times their relaxation energy were off by a median factor of 10, and by up to 10⁵. The other 14 were off by a median factor of about 6,000, and by up to 10¹⁰ or more, nearly all too low, as were all 7 at attractive centres.", "barriers": "Missed. The cross-sections' own had a value for only 11, which missed by 0.02 eV on average, or as much as their size. Of the 16 classical barriers on the curves, 8 were under 0.1 eV, and the rest were 0.12 to 2.3 eV. So a high barrier or a small cross-section here doesn't show that the real capture is slow."}, "known_error": "A random sample, of 69 levels of 25 defects, was repeated in HSE06 in a cell about twice as large, at one k-point. In gaps over 2 eV the levels moved by 0.3% of the gap on average, the relaxation energies by 1.5% of their mean and the barriers by 5% of theirs. In narrower gaps those were 1.3%, 7% and 27%, the last mostly in a few cases. Cross-sections typically moved under twofold, but at worst by over 10⁵ (in Ge). By the later, fuller set of those repeats, about one in nine distances between the minima, and one in seven Huang–Rhys factors, moved by 10% or more. Searching 26 crossings in all coordinates changed their barriers by about 20% of their mean, and lowered 5 by over 0.1 eV. In a small cell, VASP's HSE06 repeated 172 sums of the two relaxation energies to 0.3% of their mean in the wider gaps, and to 0.5% in the narrower. In one more it ended in another electronic state, and was 55% higher. A barrier that rests on an extended curve is rough. Searching 61 defects again, with three times the random moves, found a lower state at 7 of their 183 stable charges (4%).", "definitions": "Q is the mass-weighted distance along the straight line from the higher charge's minimum (x = 0) to the lower's (x = 1). A charge's relaxation energy is its energy at the other's structure above its own minimum. Its phonon energy is from the cell's curvature along Q about that minimum, and its Huang–Rhys factor counts the phonons in its relaxation. A barrier on the curves is the least classical energy at which the two states meet, with the carrier at its band's edge. Tunnelling or a crossing off the line can make a real activation energy far lower, and a repulsive centre's field adds to it. Marcus's is (released − λ)²/4λ, for the mean relaxation energy λ, where the two are within twofold. A capture is inverted if it releases more than the final charge's relaxation energy. Light's energies are vertical ones, between the level and that band's edge. They're given where they lie in the gap and both charges keep the carrier on the defect, and don't show that it glows. A width is at half height, for a Gaussian. It takes one vibration along the line for all those in the cell, and so is narrower than they would give wherever soft and stiff ones both take part. A cross-section is for direct capture by many phonons alone, into one final structure, and is the coefficient over √(3kT/m), with the density-of-states mass. It leaves out capture through excited or hydrogen-like states, other vibrations, Auger capture and light, so a real one can be far larger. The carrier is taken to be in its band, though many oxides trap holes by themselves. A host's atom between the sites, with an empty site beside it, has sometimes just swung aside by about 1 Å, with its bonds whole. A small v is a vacancy.", "notes_with_values_in_HSE06_unless_they_name_another_method": ["Some of these results are doubtful; see the notes after them."], "band_gap_eV": {"HSE06": 7.82, "DD-r²SCAN": 10.58, "HISS": 8.97, "r²SCAN": 6.61}, "level_above_valence_band_eV": {"HSE06": 7.62, "DD-r²SCAN": 9.3, "HISS": 8.37, "r²SCAN": 6.59}, "distance_between_the_minima_u½Å": {"HSE06": 5.34, "DD-r²SCAN": 5.27, "HISS": 5.23, "r²SCAN": 5.47}, "longest_move_of_an_atom_Å": {"HSE06": 0.75, "DD-r²SCAN": 0.79, "HISS": 0.75, "r²SCAN": 0.82}, "part_of_each_relaxation_energy_from_ions_beyond_the_cell_eV": 0.33, "states": [{"charge": -1, "net_spin_μB": 0, "structure_in_HSE06": "One O lies between the sites, with 2 Si at 1.61 to 1.84 Å and 1 Na at 2.22 Å. One Na lies between the sites, with 4 O at 2.09 to 2.54 Å and 1 C at 2.49 Å. One C lies 0.75 Å from a 4-fold site of Si, with 2 O at 1.31 to 1.33 Å and 1 Na at 2.49 Å. A 2-fold site of O is empty, 1.51 Å from the O, 1.29 Å from the Na and 1.87 Å from the C. Of the host's other atoms, these have drawn together: Si–Si from 3.06 to 2.51 Å.", "relaxation_energy_eV": {"HSE06": 1.88, "DD-r²SCAN": 1.92, "HISS": 1.92, "r²SCAN": 1.85}, "phonon_energy_meV": {"HSE06": 25, "DD-r²SCAN": 25, "HISS": 25, "r²SCAN": 25}, "Huang_Rhys_factor": {"HSE06": 65.0, "DD-r²SCAN": 66.0, "HISS": 66.0, "r²SCAN": 64.0}}, {"charge": -2, "net_spin_μB": 1, "structure_in_HSE06": "One O lies between the sites, with 2 Si at 1.62 to 1.83 Å and 1 Na at 2.20 Å. One Na lies between the sites, with 5 O at 2.08 to 2.59 Å and 1 C at 2.43 Å. One C lies between the sites, with 2 O at 1.38 to 1.50 Å and 1 Na at 2.43 Å. A 4-fold site of Si is empty, 2.92 Å from the O, 1.54 Å from the Na and 1.18 Å from the C. A 2-fold site of O is empty, 1.54 Å from the O, 1.35 Å from the Na and 1.79 Å from the C. The two empty sites are 1.61 Å apart. Of the host's other atoms, these have drawn together: Si–Si from 3.06 to 2.53 Å.", "relaxation_is_a_rough_one_from_an_extended_curve_in": "HSE06", "relaxation_energy_eV": {"HSE06": 1.66, "DD-r²SCAN": 1.85, "HISS": 1.82, "r²SCAN": 1.42}, "phonon_energy_meV": {"HSE06": 26, "DD-r²SCAN": 29, "HISS": 28, "r²SCAN": 25}, "Huang_Rhys_factor": {"HSE06": 54.0, "DD-r²SCAN": 55.0, "HISS": 56.0, "r²SCAN": 45.0}}], "electron_capture": {"reaction": "C_Si–Na_i(-1) + e⁻ → C_Si–Na_i(-2)", "centre": "repulsive", "energy_released_eV": {"HSE06": 0.2, "DD-r²SCAN": 1.28, "HISS": 0.61, "r²SCAN": 0.02}, "barrier_on_the_curves_eV": {"DD-r²SCAN": 0.06}, "Marcus's_barrier_eV": {"HSE06": 0.35, "DD-r²SCAN": 0.05, "HISS": 0.21, "r²SCAN": 0.4}, "absorbed_light_that_frees_the_carrier_eV": {"HSE06": 2.08, "DD-r²SCAN": 3.2, "HISS": 2.53, "r²SCAN": 1.86}, "doubts_on_the_cross_section": "The coupling along the line is very weak, as it is where symmetry forbids it, so other vibrations, or a band just past the edge, may carry the capture. A point charge overstates the repulsion of so heavy or weakly screened a carrier.", "direct_multiphonon_cross_section_at_300_K_cm²": {"HSE06": "under 1e-24", "DD-r²SCAN": 2.1e-21, "HISS": 1.5e-24, "r²SCAN": "under 1e-24"}, "in_HSE06": {"coupling_eV_per_u½Å": 0.0035, "coupling_taken_at": "C_Si–Na_i(-2)", "Sommerfeld_factor_at_300_K": 3.5e-05}}, "hole_capture": {"reaction": "C_Si–Na_i(-2) + h⁺ → C_Si–Na_i(-1)", "centre": "attractive", "energy_released_eV": {"HSE06": 7.62, "DD-r²SCAN": 9.3, "HISS": 8.37, "r²SCAN": 6.59}, "barrier_on_the_curves_eV": {"HSE06": "over 2.5", "DD-r²SCAN": "over 2.5", "HISS": "over 2.5", "r²SCAN": "over 2.5"}, "Marcus's_barrier_eV": {"HSE06": "over 2.5", "DD-r²SCAN": "over 2.5", "HISS": "over 2.5", "r²SCAN": "over 2.5"}, "emitted_light_eV": {"HSE06": 5.75, "DD-r²SCAN": 7.38, "HISS": 6.44, "r²SCAN": 4.74}, "its_width_at_0_K_eV": {"HSE06": 0.62, "DD-r²SCAN": 0.63, "HISS": 0.63, "r²SCAN": 0.6}, "doubts_on_the_cross_section": "In HSE06 the capture releases over three times its relaxation energy, where one vibration gives far too little, and other routes usually take over. An attractive centre often captures much faster through its hydrogen-like states.", "direct_multiphonon_cross_section_at_300_K_cm²": {"HSE06": "under 1e-24", "DD-r²SCAN": "under 1e-24", "HISS": "under 1e-24", "r²SCAN": "under 1e-24"}, "in_HSE06": {"coupling_eV_per_u½Å": 0.011, "coupling_taken_at": "C_Si–Na_i(-2)", "Sommerfeld_factor_at_300_K": 130.0}}, "agreement_between_methods": {"the_level_lies": {"in the gap's upper half": "HSE06, DD-r²SCAN, HISS and r²SCAN"}, "the_lower_barrier_on_the_curves_is": {"the electron's": "HSE06, DD-r²SCAN, HISS and r²SCAN"}, "the_electron's_capture_is": {"not inverted": "HSE06, DD-r²SCAN, HISS and r²SCAN"}, "the_hole's_capture_is": {"inverted": "HSE06, DD-r²SCAN, HISS and r²SCAN"}, "range_of_λ_among_the_hybrids_as_percent_of_its_mean": 6}, "atoms_in_HSE06": {"orbital_that_takes_the_carrier": "By Löwdin's projections at x = 0.43 and one k-point, which can make like atoms differ, it has 72% on C1 (mostly p), 10% on O2 (mostly p) and 8% on O3 (mostly p), and 0% on the half of the atoms that is furthest from the defect.", "bonds_and_near_distances_that_change_most_Å_from_-1_to_-2": ["O3–Na1 3.258 → 2.370", "O5–Na1 2.507 → 3.210", "O6–Na1 3.092 → 2.561", "O3–C1 1.332 → 1.499", "O2–C1 1.305 → 1.382", "Na1–C1 2.491 → 2.433"], "columns": "atom | place at x = 0, in Å from the defect's middle | move to x = 1, in Å | moments at x = 0 and 1, in μB | Bader charges likewise", "nearest_atoms": ["Na1 | 1.10 -0.44 -0.14 | -0.31 0.29 -0.62 | 0.00 0.03 | 0.88 0.88", "C1 | -0.07 1.75 -0.09 | -0.37 -0.10 0.38 | 0.00 0.66 | 1.24 0.52", "O1 | -0.97 -1.23 -0.05 | -0.07 0.04 -0.07 | 0.00 0.00 | -1.66 -1.66", "O2 | 0.33 2.87 0.45 | -0.05 -0.07 0.14 | 0.00 0.11 | -1.48 -1.51", "O3 | -0.64 2.08 -1.25 | 0.06 -0.35 0.05 | 0.00 0.08 | -1.46 -1.44", "Si1 | -1.37 -1.04 1.50 | 0.06 0.06 -0.04 | 0.00 0.01 | 3.31 3.30", "Si2 | -1.97 -2.77 -0.22 | 0.00 0.01 0.01 | 0.00 0.00 | 3.33 3.33", "O4 | 2.27 1.14 -0.84 | 0.24 -0.12 0.05 | 0.00 0.00 | -1.61 -1.63", "O5 | 3.04 -1.80 0.71 | 0.05 -0.03 0.03 | 0.00 0.00 | -1.69 -1.68", "O6 | -0.06 -1.47 -2.82 | -0.02 0.04 0.01 | 0.00 0.00 | -1.68 -1.68"]}, "curves_in_HSE06": {"columns": "x | Q in u½Å | the cell's energy in eV above its own minimum, of C_Si–Na_i(-1) | of C_Si–Na_i(-2). Brackets mark a point that the curve leaves out, as one charge's electrons are changing their state there or before it, and a dash one that wasn't obtained.", "points": ["-0.92 | -4.90 | 2.632 | –", "-0.71 | -3.78 | 1.433 | –", "-0.50 | -2.65 | 0.637 | –", "-0.28 | -1.47 | 0.176 | (1.565)", "0.00 | 0.00 | 0.000 | (1.263)", "0.14 | 0.76 | 0.039 | 1.047", "0.29 | 1.52 | 0.147 | 0.785", "0.43 | 2.29 | 0.312 | 0.538", "0.57 | 3.05 | 0.530 | 0.326", "0.71 | 3.81 | 0.802 | 0.157", "0.86 | 4.57 | 1.135 | 0.043", "1.00 | 5.34 | 1.543 | 0.000", "1.26 | 6.75 | 2.559 | 0.189", "1.46 | 7.78 | 3.603 | 0.644", "1.64 | 8.78 | 4.951 | 1.446", "1.82 | 9.72 | 6.645 | 2.649"]}, "host_crystal": {"primitive_cell_Å": ["4.9192 0.0000 0.0000", "-2.4596 4.2602 0.0000", "0.0000 0.0000 5.4160"], "supercell_matrix": [[-2, 1, 0], [-2, -3, 0], [2, 1, 2]], "nearest_image_Å": 13, "means_over_directions_in_r²SCAN": {"optical_permittivity": 2.4, "static_permittivity": 4.5, "mean_longitudinal_optical_phonon_meV": 124}, "masses_of_one_band_and_valley_in_HSE06": {"electron": {"density_of_states": 0.49, "harmonic_mean": 0.49}, "hole": {"density_of_states": 4.2, "harmonic_mean": 3.0}}}, "notes_on_the_results": {"notes_with_values_in_HSE06_unless_they_name_another_method": ["This C_Si–Na_i(-2) lies 0.28 eV above the lowest that was found at that charge, and so is metastable. The level between the two charges' lowest states is at 7.34 eV from the valence band's edge.", "In C_Si–Na_i(-2), C has left its site.", "The search for starts, in HSE06 or r²SCAN, met a state a little under its own lowest C_Si–Na_i(-2), at this charge or another, in which the host had rearranged further or another defect had formed. That state wasn't taken as a start.", "In HSE06, DD-r²SCAN, HISS and r²SCAN an atom moves by over 0.6 Å, so one straight vibration describes the change only roughly.", "In r²SCAN the relaxation energy of C_Si–Na_i(-2) is from a calculated point that the curves leave out, where the carrier has partly spread. The extended curve passes above it, at 1.58 eV, since the spreading lowers that point and the extension can overshoot.", "A level that involves a strongly relaxed state can depend on the cell. "]}, "run_times": ["HSE06 relaxation and search for lower electronic states in our DFT code, 4 runs (145 atoms): 19 to 33 s each on one H100.", "HSE06 in our DFT code: both charges' relaxations, the points of both curves, and the searches for lower electronic states (145 atoms): 149 s on one H100.", "HSE06 relaxation of the perfect supercell, and band edges in the primitive cell, in our DFT code (144 atoms): 15 s on one H200.", "HSE06 electron–phonon couplings with the band edges in our DFT code (145 atoms): 119 s on one H100.", "DD-r²SCAN in our DFT code: both charges' relaxations, the points of both curves, and the searches for lower electronic states (145 atoms): 206 s on one H100.", "DD-r²SCAN relaxation of the perfect supercell, and band edges in the primitive cell, in our DFT code (144 atoms): 14 s on one H200.", "HISS in our DFT code: both charges' relaxations, the points of both curves, and the searches for lower electronic states (145 atoms): 223 s on one H100.", "HISS relaxation of the perfect supercell, and band edges in the primitive cell, in our DFT code (144 atoms): 24 s on one H200.", "r²SCAN in our DFT code: both charges' relaxations, the points of both curves, and the searches for lower electronic states (145 atoms): 796 s on 32 vCPUs (AMD EPYC 9755).", "r²SCAN relaxation of the perfect supercell, and band edges in the primitive cell, in our DFT code (144 atoms): 10 s on 32 vCPUs (AMD EPYC)."]}